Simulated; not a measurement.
{"material": "amorphous SiO₂/largely crystalline HfO₂ with an oxide layer of 50% Ca and 50% Po", "family": "dipole layers between amorphous silica and largely crystalline hafnia", "design": {"dopant": "Ca", "codopant": "Po", "share": 50}, "added_cations_1e14_per_cm2": {"Ca": 3.63, "Po": 3.63}, "method": "Learned potentials made this structure. NEP89 quenched the two films, and PET-MAD relaxed them, and then, with every mass set to 25 u, melted the middle of the stack at 5000 K, held it at 3200 K for 4.5 ps, cooled it to 1400 K in 9 ps and then to 100 K, and relaxed it. r²SCAN at 500 eV (PAW, Γ point, dipole correction) then relaxed it for up to 12 steps, towards 0.12 eV/Å. Atoms tagged 0 stayed where the potentials put them, and those tagged 2 moved as one body. The undoped stacks' and crystalline oxides' values were calculated beforehand in the DFT code, with the same PAW files. A threshold shift is the vacuum step of a blank, which is the same stack with a layer of HfO₂, less this stack's.", "check_against_measurements": "This method missed its check: for six elements, differences between mean shifts were 0.32 V off, where 0.25 was allowed and predicting no change gives 0.44. That supports a large change's direction, and not its size. The other quantities are unchecked. No measured shift was compared for Ca. No measured shift was compared for Po.", "limits": "There is no silicon channel, gate metal or fixed charge, and the layer was put at the interface by hand. The potentials have no explicit long-range electrostatics. PET-MAD's energies favour large dipoles more than r²SCAN's do, so it probably exaggerates differences between layers. The slab's free faces can set its gap. The melt's height is fixed by an assumed volume for each oxide, which the added thickness mostly repeats.", "note": "This is one small glass. Its step scatters from glass to glass by 0.6 to 1.2 V, depending on the layer, so only the mean of many is a prediction. A state's shares are as the DFT code divides it among the atoms, and another division would give other shares.", "zero_of_the_shifts": "The blank only adds HfO₂ to HfO₂, which should shift nothing, yet its vacuum step lies 0.26 ± 0.05 V from that of the stack with no layer, for an unknown cause. So the zero of these shifts is unsure by about that much, and those from the blank were mostly more negative than the measured ones.", "threshold_shift_of_all_cells_V": {"mean": -0.968, "standard_error": 0.074, "cells": 127, "mean_from_the_stack_with_no_layer": -0.707}, "r2SCAN": {"vacuum_step_hafnia_less_silica_eV": -0.491, "slab_gap_eV": 3.187, "highest_filled_state_shares": {"O": 0.95, "Si": 0.02, "Hf": 0.01, "Ca": 0.01, "Po": 0.01}, "lowest_empty_state_shares": {"O": 0.48, "Si": 0.02, "Hf": 0.02, "Ca": 0.02, "Po": 0.46}, "threshold_shift_V": -1.3, "largest_force_left_eV_per_angstrom": 0.074, "dopants": {"Ca": {"effective_coordination_number": 5.43, "oxygen_bond_angstrom": 2.42, "share_of_its_oxygens_on_Si": 0.71, "share_of_its_oxygens_on_Hf": 0.48}, "Po": {"effective_coordination_number": 3.91, "oxygen_bond_angstrom": 2.104, "share_of_its_oxygens_on_Si": 0.5, "share_of_its_oxygens_on_Hf": 0.5}}, "Si_O_Si_bridges": 38, "oxygens_on_one_Si": 21, "O_O_bonds": 0}, "structure_from_the_learned_potentials": {"cell_angstrom": [10.5, 10.5, 29.0], "elements": "O O Si O Si O Si O O O O Si O Si O O Si O O O O O O Si O O O O Si O O O Si Si Si O O Si O O Si O Si O O Si Si O O Si O Si Si O Si Si O O O O O O O O O O O Si O O Si Si Hf O O Hf O Hf Hf O O O O O O Hf O Hf O O O O O Hf Hf O Hf Hf O O Hf Hf O O Hf Hf Hf O O Hf O Hf O O O O O O Hf Hf O O O Hf O Hf O O O O O O O O O O O O Hf O O O Hf Hf O Ca O O Po O Po Ca O O O O Po Ca Ca O O O O Po", "tags": "11100011000100101010111111001111011110100100110001010000101110011011010122222211221222221121222212211121121121211122221212121121112111112112112111111111111111111111", "positions_angstrom": [[7.202, 3.262, 10.601], [3.341, 6.029, 9.612], [1.04, 7.754, 11.278], [10.055, 2.446, 8.915], [4.059, 4.326, 5.965], [10.076, 6.903, 7.756], [4.777, 6.476, 10.215], [6.299, 0.249, 11.068], [9.13, 8.247, 5.878], [6.52, 6.773, 7.72], [8.006, 0.011, 5.81], [4.594, 10.191, 18.142], [5.602, 4.932, 5.899], [1.937, 6.441, 5.657], [1.2, 7.492, 9.676], [5.473, 0.71, 6.547], [2.078, 5.862, 13.458], [7.048, 4.171, 7.952], [7.368, 7.136, 12.388], [9.766, 10.467, 7.663], [8.953, 0.384, 10.102], [5.345, 7.851, 9.564], [3.12, 3.421, 9.622], [3.832, 1.994, 9.188], [5.33, 2.55, 8.925], [9.944, 7.517, 11.597], [3.003, 5.303, 5.119], [2.064, 6.485, 7.282], [7.822, 0.371, 11.348], [1.054, 2.504, 15.48], [1.068, 4.606, 9.127], [4.762, 4.25, 16.711], [3.913, 1.186, 6.391], [8.403, 7.989, 11.509], [6.322, 3.768, 9.355], [8.193, 6.346, 20.274], [1.848, 6.556, 12.022], [9.46, 9.825, 6.173], [5.669, 5.137, 9.984], [7.665, 1.368, 8.004], [1.809, 9.397, 5.914], [7.956, 7.912, 9.899], [6.841, 5.403, 6.896], [6.835, 9.361, 7.923], [8.463, 9.539, 12.076], [0.201, 3.485, 9.968], [6.793, 7.977, 8.778], [0.389, 10.054, 5.389], [3.007, 0.001, 5.682], [4.663, 9.511, 14.977], [3.948, 2.685, 5.673], [2.694, 4.785, 8.813], [1.074, 7.456, 8.117], [0.328, 6.162, 5.352], [9.141, 1.09, 8.679], [9.542, 6.713, 6.23], [1.632, 9.183, 11.622], [3.537, 4.511, 7.446], [1.071, 2.502, 10.977], [0.767, 10.356, 16.443], [9.574, 4.04, 10.983], [3.166, 1.264, 7.837], [1.465, 8.93, 7.477], [3.588, 1.221, 10.569], [0.028, 0.217, 14.16], [2.218, 7.992, 5.152], [8.494, 1.692, 12.136], [8.321, 3.31, 11.788], [8.254, 5.712, 6.117], [4.674, 6.933, 11.779], [6.946, 0.243, 7.053], [9.802, 10.178, 15.533], [9.887, 8.778, 23.444], [2.884, 2.28, 21.875], [8.132, 4.684, 23.87], [8.136, 0.87, 22.355], [9.882, 2.282, 21.872], [4.634, 0.87, 22.358], [8.14, 4.958, 17.751], [9.572, 8.572, 15.54], [2.884, 7.528, 21.859], [1.135, 9.922, 23.876], [8.35, 8.718, 19.345], [8.139, 9.926, 23.876], [9.886, 5.001, 22.056], [6.386, 8.779, 23.448], [6.384, 10.255, 22.066], [1.137, 6.116, 22.338], [8.061, 3.449, 16.274], [8.032, 1.441, 20.119], [4.632, 9.926, 23.881], [8.831, 5.823, 15.762], [9.89, 7.528, 21.856], [2.886, 3.534, 23.457], [6.385, 3.537, 23.452], [8.133, 2.24, 23.828], [2.896, 2.258, 19.672], [9.884, 3.534, 23.454], [9.887, 10.255, 22.06], [9.728, 6.234, 18.152], [4.873, 5.095, 18.456], [10.012, 2.106, 19.758], [4.637, 2.238, 23.832], [3.166, 0.737, 18.191], [6.63, 7.639, 19.695], [1.136, 0.869, 22.354], [1.354, 10.054, 18.452], [10.054, 0.558, 18.545], [1.135, 7.48, 23.814], [9.956, 7.617, 19.684], [1.136, 4.678, 23.872], [1.916, 0.728, 14.95], [0.632, 4.888, 16.533], [4.688, 6.639, 20.115], [6.385, 5.002, 22.05], [8.138, 7.486, 23.81], [6.381, 2.281, 21.872], [2.887, 4.998, 22.058], [0.954, 4.8, 18.602], [8.136, 6.119, 22.336], [1.317, 0.963, 20.2], [4.637, 4.683, 23.872], [9.564, 3.726, 18.648], [2.885, 8.777, 23.446], [3.357, 8.944, 18.5], [0.052, 7.01, 16.216], [1.131, 2.235, 23.829], [6.734, 3.921, 18.764], [5.777, 1.141, 18.066], [0.759, 8.081, 17.838], [6.387, 7.531, 21.858], [8.062, 4.041, 13.193], [2.309, 3.303, 17.901], [3.63, 1.954, 15.396], [1.238, 6.605, 14.615], [1.18, 3.436, 20.051], [4.639, 7.485, 23.81], [5.228, 7.994, 14.583], [6.142, 2.266, 19.733], [2.885, 10.253, 22.063], [1.055, 6.213, 20.177], [2.871, 5.871, 18.371], [4.636, 6.117, 22.337], [2.751, 7.458, 19.67], [2.28, 1.21, 12.955], [7.876, 10.468, 18.122], [4.555, 1.097, 20.329], [4.992, 9.856, 16.538], [5.672, 6.391, 13.481], [6.526, 6.373, 18.077], [2.77, 2.913, 12.041], [6.128, 1.585, 15.721], [3.076, 9.569, 14.733], [8.467, 0.437, 15.99], [1.568, 4.271, 13.247], [5.758, 9.32, 18.99], [2.764, 3.738, 15.929], [4.332, 10.084, 11.95], [0.251, 0.334, 11.965], [5.401, 0.082, 14.04], [3.656, 5.632, 13.834], [1.129, 8.814, 20.102], [4.449, 3.612, 19.762], [9.56, 3.993, 14.998]]}, "structure_after_r2SCAN": {"cell_angstrom": [10.5, 10.5, 29.0], "elements": "O O Si O Si O Si O O O O Si O Si O O Si O O O O O O Si O O O O Si O O O Si Si Si O O Si O O Si O Si O O Si Si O O Si O Si Si O Si Si O O O O O O O O O O O Si O O Si Si Hf O O Hf O Hf Hf O O O O O O Hf O Hf O O O O O Hf Hf O Hf Hf O O Hf Hf O O Hf Hf Hf O O Hf O Hf O O O O O O Hf Hf O O O Hf O Hf O O O O O O O O O O O O Hf O O O Hf Hf O Ca O O Po O Po Ca O O O O Po Ca Ca O O O O Po", "tags": "11100011000100101010111111001111011110100100110001010000101110011011010122222211221222221121222212211121121121211122221212121121112111112112112111111111111111111111", "positions_angstrom": [[7.3, 3.176, 10.541], [3.393, 5.98, 9.602], [1.118, 7.506, 11.289], [10.055, 2.446, 8.915], [4.059, 4.326, 5.965], [10.076, 6.903, 7.756], [4.817, 6.424, 10.215], [6.322, 0.14, 11.034], [9.13, 8.247, 5.878], [6.52, 6.773, 7.72], [8.006, 0.011, 5.81], [4.788, 9.491, 18.03], [5.602, 4.932, 5.899], [1.937, 6.441, 5.657], [1.236, 7.39, 9.666], [5.473, 0.71, 6.547], [2.193, 5.436, 13.351], [7.048, 4.171, 7.952], [7.441, 6.946, 12.305], [9.766, 10.467, 7.663], [8.969, 0.328, 10.077], [5.359, 7.825, 9.58], [3.227, 3.356, 9.679], [3.892, 1.919, 9.19], [5.38, 2.496, 8.91], [10.001, 7.411, 11.564], [3.003, 5.303, 5.119], [2.064, 6.485, 7.282], [7.843, 0.255, 11.33], [1.176, 1.928, 15.277], [1.142, 4.504, 9.193], [4.935, 3.547, 16.549], [3.913, 1.186, 6.391], [8.45, 7.856, 11.462], [6.367, 3.716, 9.354], [8.375, 5.533, 20.081], [1.816, 6.208, 11.972], [9.46, 9.825, 6.173], [5.721, 5.075, 10.033], [7.665, 1.368, 8.004], [1.809, 9.397, 5.914], [7.987, 7.852, 9.856], [6.841, 5.403, 6.896], [6.835, 9.361, 7.923], [8.491, 9.406, 12.018], [0.276, 3.365, 10.019], [6.793, 7.977, 8.778], [0.389, 10.054, 5.389], [3.007, 0.001, 5.682], [4.876, 8.932, 14.826], [3.948, 2.685, 5.673], [2.752, 4.698, 8.864], [1.074, 7.456, 8.117], [0.328, 6.162, 5.352], [9.141, 1.09, 8.679], [9.542, 6.713, 6.23], [1.799, 8.886, 11.662], [3.537, 4.511, 7.446], [1.155, 2.27, 10.886], [0.977, 9.703, 16.264], [9.681, 3.884, 11.08], [3.166, 1.264, 7.837], [1.465, 8.93, 7.477], [3.671, 1.048, 10.508], [0.153, -0.374, 14.015], [2.218, 7.992, 5.152], [8.502, 1.556, 12.151], [8.357, 3.184, 11.795], [8.254, 5.712, 6.117], [4.738, 6.868, 11.781], [6.946, 0.243, 7.053], [9.978, 9.548, 15.396], [10.094, 7.974, 23.288], [3.09, 1.477, 21.72], [8.339, 3.881, 23.715], [8.342, 0.067, 22.2], [10.088, 1.479, 21.717], [4.841, 0.067, 22.203], [8.339, 4.275, 17.705], [9.714, 7.945, 15.402], [3.09, 6.724, 21.703], [1.342, 9.119, 23.72], [8.543, 7.966, 19.266], [8.345, 9.123, 23.721], [10.092, 4.197, 21.9], [6.592, 7.976, 23.292], [6.59, 9.451, 21.911], [1.343, 5.312, 22.183], [8.284, 2.761, 16.213], [8.235, 0.68, 19.955], [4.838, 9.122, 23.726], [8.986, 5.178, 15.727], [10.097, 6.725, 21.7], [3.092, 2.73, 23.301], [6.591, 2.733, 23.296], [8.339, 1.437, 23.672], [3.094, 1.511, 19.534], [10.09, 2.731, 23.299], [10.093, 9.451, 21.905], [9.977, 5.504, 18.059], [5.077, 4.353, 18.321], [10.202, 1.351, 19.611], [4.843, 1.435, 23.676], [3.36, 0.036, 18.037], [6.826, 6.89, 19.565], [1.342, 0.066, 22.199], [1.552, 9.339, 18.317], [10.242, -0.183, 18.388], [1.342, 6.676, 23.659], [10.168, 6.888, 19.573], [1.342, 3.875, 23.717], [2.064, 0.141, 14.782], [0.777, 4.219, 16.35], [4.893, 5.864, 19.956], [6.592, 4.198, 21.895], [8.344, 6.682, 23.654], [6.587, 1.478, 21.716], [3.093, 4.195, 21.903], [1.137, 4.052, 18.479], [8.342, 5.316, 22.181], [1.514, 0.204, 20.038], [4.843, 3.879, 23.717], [9.77, 2.994, 18.53], [3.091, 7.973, 23.291], [3.543, 8.235, 18.394], [0.173, 6.384, 16.114], [1.337, 1.432, 23.673], [6.913, 3.182, 18.634], [6.001, 0.408, 17.933], [0.866, 7.441, 17.698], [6.594, 6.728, 21.702], [8.028, 3.891, 13.176], [2.477, 2.577, 17.727], [3.766, 1.359, 15.192], [1.501, 6.135, 14.62], [1.382, 2.689, 19.913], [4.845, 6.682, 23.654], [5.417, 7.371, 14.609], [6.349, 1.518, 19.602], [3.092, 9.45, 21.907], [1.275, 5.46, 20.026], [3.063, 5.146, 18.2], [4.842, 5.314, 22.182], [2.968, 6.712, 19.536], [2.308, 0.819, 12.811], [8.073, 9.695, 17.998], [4.758, 0.31, 20.152], [5.08, 9.219, 16.406], [5.823, 5.983, 13.274], [6.708, 5.64, 17.939], [2.815, 2.557, 12.025], [6.399, 0.952, 15.636], [3.326, 9.076, 14.376], [8.654, -0.194, 15.888], [1.581, 3.886, 13.164], [5.961, 8.556, 18.812], [2.956, 3.121, 15.806], [4.375, 9.761, 11.901], [0.302, -0.003, 11.849], [5.708, -0.518, 13.948], [3.793, 5.092, 13.509], [1.35, 8.062, 19.961], [4.639, 2.852, 19.606], [9.766, 3.362, 14.972]]}, "run_times": ["melt and quench of 2 cells with the learned potential PET-MAD, 64 runs (164 atoms): 1,978 to 8,835 s each on 4 vCPUs (AMD EPYC, Intel Xeon).", "r²SCAN relaxation, 127 runs (164 atoms): 495 to 2,556 s each on 16 vCPUs (AMD EPYC, Intel Xeon).", "HSE06 single point, 4 runs (164 atoms): 1,406 to 2,789 s each on 16 vCPUs (Intel Xeon)."]}